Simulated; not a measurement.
{"formula": "CaAgAl3", "space_group": "I4mm", "property": "electric field gradients and quadrupole couplings", "method": {"name": "r²SCAN", "program": "dft", "known_error": "In our tests on 74 crystals, 83 quadrupole couplings of various elements lay typically 10% from the measured ones, and within 25% four times in five, though small ones can be far off."}, "notes": ["The gradients are for atoms at rest. Vzz is the tensor's principal value of largest size. A coupling is the size of eQVzz/h, for the isotope's tabulated quadrupole moment Q (Stone, IAEA, INDC(NDS)-0833, 2021). A site's number counts its element's sites in the structure's order."], "caution": "Some of these results are doubtful; see the notes after them.", "structure": {"cell": {"a": 4.157, "c": 11.825}, "sites": [["Ca", "2a", 0, 0, 0], ["Ag", "2a", 0, 0, 0.3919], ["Al", "2a", 0, 0, 0.61], ["Al", "4b", 0, 0.5, 0.2519]], "relaxed_in": "r²SCAN", "starting_structure": "a guess, made by putting other elements into another crystal's structure, and relaxing or resizing it with learned potentials"}, "values": {"sites": {"Ca": {"Vzz_1e21_V_per_m2": 1.61, "asymmetry": 0.0, "isotope": "43Ca", "quadrupole_coupling_size_MHz": 1.59, "highest_NQR_line_MHz": 0.341}, "Ag": {"Vzz_1e21_V_per_m2": -7.44, "asymmetry": 0.0}, "Al1": {"Vzz_1e21_V_per_m2": -1.36, "asymmetry": 0.0, "Vzz_axis": "along c (towards a neighbouring Ag)", "isotope": "27Al", "quadrupole_coupling_size_MHz": 4.84, "highest_NQR_line_MHz": 1.45}, "Al2": {"Vzz_1e21_V_per_m2": -1.02, "asymmetry": 0.89, "Vzz_axis": "along c", "isotope": "27Al", "quadrupole_coupling_size_MHz": 3.61, "highest_NQR_line_MHz": 0.972}}}, "ground_state": {"method": "r²SCAN", "program": "dft", "energy_above_hull_meV_per_atom": 3, "magnetic_order": "none"}, "notes_on_the_results": {"notes": ["By Löwdin's projections, Al1's p orbital along the axis of Vzz holds 0.93 electrons, and the two across it 0.78 each on average; Al2's p orbital along the axis of Vzz holds 0.90 electrons, and the two across it 0.71 each on average. These counts move charge from anions to cations, so they compare only between sites with like neighbours, and to about 0.03 electron. In our tests an imbalance of under 0.2 electron followed the gradient poorly.", "At Ca and Ag, a coarser mesh of k-points may change the gradient by up to a quarter, or by 0.04 × 10²¹ V/m² where it is small.", "Where the asymmetry is near 1, Vzz's sign and axis say little."]}, "run_times": {"this_property": ["r²SCAN single point with electric field gradients, 2 runs (5 atoms): 15 s (1,944 k-points) and 33 s (4,000 k-points) on 4 vCPUs (AMD EPYC).", "r²SCAN single point (5 atoms, 864 k-points): 14 s on 4 vCPUs (AMD EPYC).", "Together these used 4.1 vCPU-minutes."]}}